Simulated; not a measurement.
{"formula": "LaRu2Zn3", "space_group": "P6/mmm", "property": "electric field gradients and quadrupole couplings", "method": {"name": "r²SCAN", "program": "dft", "known_error": "In our tests on 74 crystals, 83 quadrupole couplings of various elements lay typically 10% from the measured ones, and within 25% four times in five, though small ones can be far off."}, "notes": ["The gradients are for atoms at rest. Vzz is the tensor's principal value of largest size. A coupling is the size of eQVzz/h, for the isotope's tabulated quadrupole moment Q (Stone, IAEA, INDC(NDS)-0833, 2021)."], "caution": "Some of these results are doubtful; see the notes after them.", "structure": {"cell": {"a": 5.273, "c": 4.264}, "sites": [["La", "1a", 0, 0, 0], ["Ru", "2c", "1/3", "2/3", 0], ["Zn", "3g", 0.5, 0, 0.5]], "relaxed_in": "r²SCAN", "starting_structure": "a calculated one from the Alexandria database"}, "values": {"sites": {"La": {"Vzz_1e21_V_per_m2": 13.1, "asymmetry": 0.0, "Vzz_axis": "along c", "isotope": "139La", "quadrupole_coupling_size_MHz": 65.2, "highest_NQR_line_MHz": 14.0}, "Ru": {"Vzz_1e21_V_per_m2": -5.37, "asymmetry": 0.0, "isotope": "101Ru", "quadrupole_coupling_size_MHz": 59.7, "highest_NQR_line_MHz": 17.9}, "Zn": {"Vzz_1e21_V_per_m2": 6.51, "asymmetry": 0.33, "isotope": "67Zn", "quadrupole_coupling_size_MHz": 19.2, "highest_NQR_line_MHz": 5.64}}}, "ground_state": {"method": "r²SCAN", "program": "dft", "energy_above_hull_meV_per_atom": 90, "magnetic_order": "none"}, "notes_on_the_results": {"notes": ["At Ru and Zn, a coarser mesh of k-points may change the gradient by up to a quarter, or by 0.04 × 10²¹ V/m² where it is small."]}, "run_times": {"this_property": ["r²SCAN single point with electric field gradients (6 atoms, 4,864 k-points): 9 s on 16 vCPUs (AMD EPYC).", "r²SCAN single point with electric field gradients (6 atoms, 2,160 k-points): 21 s on 4 vCPUs (AMD EPYC).", "Together these used 3.8 vCPU-minutes."]}}